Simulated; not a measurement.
{"material": "Pb(001) on Pt₂Si(112) (ThH₂ structure)", "family": "metal films on silicides and a germanide", "design": {"metal": "Pb(001)", "substrate": "Pt2Si(112)"}, "interface": "Pb(001) on Pt₂Si(112) (ThH₂ structure)", "metal_structure": "fcc", "model": "A clean film on a clean face, at 0 K. It is strained to a common cell with at least six of its atoms to a layer, and never to a smaller one or a multiple of that, even where the two lattices match, so it usually meets the face at many different sites. The work of adhesion is the work to part them, or twice the metal's surface energy if that is less. The contact angle follows from it by the Young–Dupré equation.", "method": "r²SCAN+rVV10 with PAW at 450 eV, in the DFT code. The learned potential PET-MAD searched for the face's reconstruction and the film's placing, and DFT relaxed the lowest that it found, with the ceramic's lower half held and the film's outer layers rigid. There is no dipole correction. Each material's crystal and surface energy, and an insulator's band edges, were calculated once beforehand, and aren't among this design's timed runs.", "check_against_measurements": {"summary": "No measurement of wetting was found for these crystals, so the values are unchecked. On insulating oxides and halides, the same method's changes were 0.73 J/m² off, against 0.84 for predicting none.", "properties": {}}, "caution": "Some of these results are doubtful; see the notes after them.", "work_of_adhesion_J_per_m2": 0.93, "work_to_part_J_per_m2": 1.67, "work_to_part_before_sides_relax_J_per_m2": 2.14, "work_to_part_by_PET_MAD_J_per_m2": 1.37, "given_back_as_sides_relax_J_per_m2": {"film": 0.36, "ceramic": 0.1}, "contact_angle_degrees": 0, "metal_surface_energy_J_per_m2": 0.47, "ceramic_surface_energy_mean_of_both_faces_J_per_m2": 1.81, "first_layer_above_highest_ceramic_atom_angstrom": 2.34, "first_layer_to_nearest_ceramic_atom": {"Pb–Si": {"least_angstrom": 3.0, "mean_angstrom": 3.32, "film_atoms": 11, "film_atoms_near_the_least": 8, "near_means_within_angstrom": 0.35}, "Pb–Pt": {"least_angstrom": 2.79, "mean_angstrom": 2.95, "film_atoms": 11, "film_atoms_near_the_least": 9, "near_means_within_angstrom": 0.35}}, "in_the_top_angstrom_of_a_cell_of_the_bare_face": "1 Si and 2 Pt", "area_angstrom2": 135.8, "film_principal_strains": [0.0459, -0.0383], "angle_as_laid_between_film_shortest_in_plane_bond_and_face_shortest_repeat_degrees": 24.5, "k_mesh": [3, 2, 1], "crystals": ["Pt₂Si is indexed in I4/mmm, with a = 3.935 Å, c = 5.933 Å, as DFT relaxed it. It started from the Crystallography Open Database's entry 1539010, which PET-MAD relaxed first."], "structure_relaxed_by_PET_MAD": {"cell_angstrom": [[0.0, -8.134, 0.0], [16.693, -4.067, 0.0], [0.0, 0.0, 29.367]], "elements": ["Si", "Si", "Si", "Si", "Si", "Si", "Pt", "Pt", "Pt", "Pt", "Pt", "Pt", "Pt", "Pt", "Pt", "Pt", "Pt", "Pt", "Si", "Si", "Si", "Si", "Si", "Si", "Pt", "Pt", "Pt", "Pt", "Pt", "Pt", "Pt", "Pt", "Pt", "Pt", "Pt", "Pt", "Si", "Si", "Si", "Si", "Si", "Si", "Pt", "Pt", "Pt", "Pt", "Pt", "Pt", "Pt", "Pt", "Pt", "Pt", "Pt", "Pt", "Pt", "Pt", "Pt", "Pt", "Pt", "Pt", "Pt", "Pt", "Pt", "Pt", "Pt", "Pt", "Si", "Si", "Si", "Si", "Si", "Si", "Pt", "Pt", "Pt", "Pt", "Pt", "Pt", "Pt", "Pt", "Pt", "Pt", "Pt", "Pt", "Si", "Si", "Si", "Si", "Si", "Si", "Pb", "Pb", "Pb", "Pb", "Pb", "Pb", "Pb", "Pb", "Pb", "Pb", "Pb", "Pb", "Pb", "Pb", "Pb", "Pb", "Pb", "Pb", "Pb", "Pb", "Pb", "Pb", "Pb", "Pb", "Pb", "Pb", "Pb", "Pb", "Pb", "Pb", "Pb", "Pb", "Pb", "Pb", "Pb", "Pb", "Pb", "Pb", "Pb", "Pb", "Pb", "Pb", "Pb", "Pb"], "positions_angstrom": [[8.344, -5.712, 5.5], [2.779, -5.712, 5.5], [8.344, -9.779, 5.5], [2.779, -1.645, 5.5], [13.908, -5.712, 5.5], [13.908, -9.779, 5.5], [6.999, -7.745, 5.642], [1.435, -7.745, 5.642], [6.999, -3.678, 5.642], [1.435, -3.678, 5.642], [12.564, -7.745, 5.642], [12.564, -3.678, 5.642], [9.686, -7.745, 5.645], [4.121, -7.745, 5.645], [9.686, -3.678, 5.645], [4.121, -3.678, 5.645], [15.25, -7.745, 5.645], [15.25, -11.812, 5.645], [11.127, -7.744, 7.542], [5.563, -7.744, 7.542], [11.127, -3.677, 7.542], [5.563, -3.677, 7.542], [16.692, -7.744, 7.542], [16.692, -11.811, 7.542], [9.742, -5.711, 7.583], [4.177, -5.711, 7.583], [9.742, -9.778, 7.583], [4.177, -1.644, 7.583], [15.306, -5.711, 7.583], [15.306, -9.778, 7.583], [6.95, -5.71, 7.583], [1.385, -5.71, 7.583], [6.95, -9.777, 7.583], [1.385, -1.644, 7.583], [12.514, -5.71, 7.583], [12.514, -9.777, 7.583], [8.346, -5.71, 9.574], [2.782, -5.71, 9.574], [8.346, -9.777, 9.574], [2.782, -1.643, 9.574], [13.911, -5.71, 9.574], [13.911, -9.777, 9.574], [6.956, -7.743, 9.574], [1.391, -7.743, 9.574], [6.956, -3.676, 9.574], [1.391, -3.676, 9.574], [12.52, -7.743, 9.574], [12.52, -3.676, 9.574], [9.738, -7.743, 9.574], [4.173, -7.743, 9.574], [9.738, -3.676, 9.574], [4.173, -3.676, 9.574], [15.302, -7.743, 9.574], [15.302, -11.81, 9.574], [9.737, -5.714, 11.591], [4.186, -5.722, 11.574], [9.741, -9.759, 11.582], [4.185, -1.647, 11.585], [15.32, -5.714, 11.572], [15.316, -9.794, 11.583], [6.944, -5.706, 11.586], [1.388, -5.732, 11.584], [6.941, -9.769, 11.571], [1.394, -1.644, 11.593], [12.502, -5.713, 11.572], [12.507, -9.766, 11.581], [11.12, -7.736, 11.703], [5.565, -7.743, 11.702], [11.124, -3.67, 11.675], [5.564, -3.677, 11.68], [16.699, -7.753, 11.678], [16.709, -11.82, 11.704], [6.985, -7.731, 13.684], [1.406, -7.768, 13.76], [7.001, -3.658, 13.653], [1.382, -3.69, 13.683], [12.517, -7.74, 13.747], [12.547, -3.647, 13.692], [9.728, -7.731, 13.754], [4.152, -7.756, 13.692], [9.753, -3.672, 13.683], [4.131, -3.692, 13.653], [15.279, -7.793, 13.704], [15.31, -11.832, 13.738], [8.325, -5.675, 13.592], [2.811, -5.737, 13.573], [8.319, -9.756, 13.568], [2.81, -1.677, 13.594], [13.91, -5.719, 13.531], [13.911, -9.784, 13.567], [4.027, -4.411, 16.375], [2.584, -0.703, 16.468], [0.258, -5.686, 15.498], [8.571, -6.813, 16.458], [7.105, -3.193, 16.408], [5.591, -7.885, 16.178], [13.684, -8.092, 16.463], [11.341, -5.548, 15.474], [10.88, -9.818, 15.5], [16.467, -5.881, 15.465], [14.147, -11.544, 16.458], [3.126, -6.612, 18.755], [1.687, -3.45, 18.588], [0.158, -0.219, 18.779], [7.98, -9.081, 18.733], [6.317, -5.545, 18.717], [4.799, -2.083, 18.735], [12.214, -10.49, 18.857], [10.963, -7.348, 18.781], [9.443, -4.124, 18.613], [15.599, -9.276, 18.848], [13.881, -5.765, 18.815], [4.032, -4.516, 21.39], [2.515, -1.189, 21.39], [0.997, -5.995, 21.39], [8.585, -6.365, 21.39], [7.068, -3.037, 21.39], [5.55, -7.844, 21.39], [13.138, -8.214, 21.39], [11.62, -4.886, 21.39], [10.103, -9.692, 21.39], [16.173, -6.735, 21.39], [14.655, -11.541, 21.39], [3.274, -6.92, 23.867], [1.756, -3.592, 23.867], [0.239, -0.264, 23.867], [7.826, -8.768, 23.867], [6.309, -5.441, 23.867], [4.791, -2.113, 23.867], [12.379, -10.617, 23.867], [10.861, -7.289, 23.867], [9.344, -3.962, 23.867], [15.414, -9.138, 23.867], [13.896, -5.81, 23.867]]}, "structure_relaxed_by_DFT": {"cell_angstrom": [[0.0, -8.134, 0.0], [16.693, -4.067, 0.0], [0.0, 0.0, 29.367]], "elements": ["Si", "Si", "Si", "Si", "Si", "Si", "Pt", "Pt", "Pt", "Pt", "Pt", "Pt", "Pt", "Pt", "Pt", "Pt", "Pt", "Pt", "Si", "Si", "Si", "Si", "Si", "Si", "Pt", "Pt", "Pt", "Pt", "Pt", "Pt", "Pt", "Pt", "Pt", "Pt", "Pt", "Pt", "Si", "Si", "Si", "Si", "Si", "Si", "Pt", "Pt", "Pt", "Pt", "Pt", "Pt", "Pt", "Pt", "Pt", "Pt", "Pt", "Pt", "Pt", "Pt", "Pt", "Pt", "Pt", "Pt", "Pt", "Pt", "Pt", "Pt", "Pt", "Pt", "Si", "Si", "Si", "Si", "Si", "Si", "Pt", "Pt", "Pt", "Pt", "Pt", "Pt", "Pt", "Pt", "Pt", "Pt", "Pt", "Pt", "Si", "Si", "Si", "Si", "Si", "Si", "Pb", "Pb", "Pb", "Pb", "Pb", "Pb", "Pb", "Pb", "Pb", "Pb", "Pb", "Pb", "Pb", "Pb", "Pb", "Pb", "Pb", "Pb", "Pb", "Pb", "Pb", "Pb", "Pb", "Pb", "Pb", "Pb", "Pb", "Pb", "Pb", "Pb", "Pb", "Pb", "Pb", "Pb", "Pb", "Pb", "Pb", "Pb", "Pb", "Pb", "Pb", "Pb", "Pb", "Pb"], "positions_angstrom": [[8.344, -5.712, 5.5], [2.779, -5.712, 5.5], [8.344, -9.779, 5.5], [2.779, -1.645, 5.5], [13.908, -5.712, 5.5], [13.908, -9.779, 5.5], [6.999, -7.745, 5.642], [1.435, -7.745, 5.642], [6.999, -3.678, 5.642], [1.435, -3.678, 5.642], [12.564, -7.745, 5.642], [12.564, -3.678, 5.642], [9.686, -7.745, 5.645], [4.121, -7.745, 5.645], [9.686, -3.678, 5.645], [4.121, -3.678, 5.645], [15.25, -7.745, 5.645], [15.25, -11.812, 5.645], [11.127, -7.744, 7.542], [5.563, -7.744, 7.542], [11.127, -3.677, 7.542], [5.563, -3.677, 7.542], [16.692, -7.744, 7.542], [16.692, -11.811, 7.542], [9.742, -5.711, 7.583], [4.177, -5.711, 7.583], [9.742, -9.778, 7.583], [4.177, -1.644, 7.583], [15.306, -5.711, 7.583], [15.306, -9.778, 7.583], [6.95, -5.71, 7.583], [1.385, -5.71, 7.583], [6.95, -9.777, 7.583], [1.385, -1.644, 7.583], [12.514, -5.71, 7.583], [12.514, -9.777, 7.583], [8.346, -5.71, 9.574], [2.782, -5.71, 9.574], [8.346, -9.777, 9.574], [2.782, -1.643, 9.574], [13.911, -5.71, 9.574], [13.911, -9.777, 9.574], [6.956, -7.743, 9.574], [1.391, -7.743, 9.574], [6.956, -3.676, 9.574], [1.391, -3.676, 9.574], [12.52, -7.743, 9.574], [12.52, -3.676, 9.574], [9.738, -7.743, 9.574], [4.173, -7.743, 9.574], [9.738, -3.676, 9.574], [4.173, -3.676, 9.574], [15.302, -7.743, 9.574], [15.302, -11.81, 9.574], [9.73, -5.715, 11.589], [4.188, -5.722, 11.558], [9.735, -9.763, 11.576], [4.183, -1.649, 11.574], [15.32, -5.716, 11.569], [15.316, -9.797, 11.572], [6.942, -5.707, 11.572], [1.391, -5.729, 11.573], [6.937, -9.769, 11.558], [1.397, -1.645, 11.59], [12.498, -5.712, 11.567], [12.504, -9.764, 11.572], [11.112, -7.738, 11.664], [5.562, -7.745, 11.669], [11.118, -3.67, 11.639], [5.561, -3.678, 11.638], [16.7, -7.755, 11.64], [16.71, -11.822, 11.665], [6.977, -7.733, 13.647], [1.404, -7.773, 13.683], [6.986, -3.659, 13.609], [1.394, -3.692, 13.621], [12.514, -7.741, 13.678], [12.541, -3.648, 13.632], [9.72, -7.731, 13.683], [4.15, -7.761, 13.647], [9.731, -3.674, 13.623], [4.138, -3.698, 13.609], [15.276, -7.789, 13.636], [15.303, -11.829, 13.673], [8.309, -5.682, 13.586], [2.816, -5.745, 13.555], [8.306, -9.755, 13.556], [2.817, -1.678, 13.593], [13.905, -5.719, 13.52], [13.909, -9.785, 13.551], [4.035, -4.396, 16.325], [2.603, -0.852, 16.47], [0.258, -5.697, 15.436], [8.546, -6.731, 16.432], [7.122, -3.189, 16.355], [5.563, -7.836, 16.121], [13.647, -8.086, 16.412], [11.334, -5.543, 15.429], [10.878, -9.813, 15.44], [16.47, -5.884, 15.414], [14.182, -11.546, 16.416], [3.12, -6.627, 18.647], [1.716, -3.501, 18.6], [0.169, -0.18, 18.738], [7.99, -9.059, 18.639], [6.288, -5.484, 18.708], [4.843, -2.123, 18.717], [12.217, -10.481, 18.756], [10.946, -7.351, 18.737], [9.42, -4.076, 18.617], [15.578, -9.253, 18.756], [13.885, -5.765, 18.744], [4.034, -4.514, 21.289], [2.516, -1.186, 21.289], [0.999, -5.992, 21.289], [8.586, -6.362, 21.289], [7.069, -3.035, 21.289], [5.551, -7.841, 21.289], [13.139, -8.211, 21.289], [11.622, -4.883, 21.289], [10.104, -9.69, 21.289], [16.174, -6.732, 21.289], [14.657, -11.538, 21.289], [3.275, -6.917, 23.766], [1.757, -3.589, 23.766], [0.24, -0.262, 23.766], [7.828, -8.765, 23.766], [6.31, -5.438, 23.766], [4.792, -2.11, 23.766], [12.38, -10.614, 23.766], [10.863, -7.286, 23.766], [9.345, -3.959, 23.766], [15.415, -9.135, 23.766], [13.898, -5.808, 23.766]]}, "work_of_adhesion_is_capped": "The calculated work to part is larger than the metal's own work of cohesion, so the work of adhesion is the latter. The work to part is the interface's, and a margin of under about 0.1 J/m² doesn't settle which would break first.", "notes_on_the_results": {"warnings": ["The first layer's atoms have moved sideways against one another by 0.6 Å in rms, so that layer has turned or rearranged under the rest of the film, and the results are for that structure. In PET-MAD this placing takes 1.37 J/m² to part, against a median of 1.33 for all 16."]}, "run_times": ["search of a film's placings with PET-MAD (134 atoms): 99 s on 16 vCPUs (AMD EPYC).", "r²SCAN+rVV10 relaxation of a slab, 5 runs (44 to 134 atoms): 45 to 843 s each on 16 vCPUs (AMD EPYC, Intel Xeon)."]}